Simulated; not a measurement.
{"formula": "Cu2CdGeSe3S", "space_group": "Cm", "property": "point defect", "of": {"defect": "Fe on Cu's site"}, "method": {"name": "r²SCAN supercell at one k-point, searched from several starting structures in PBEsol, corrected for its size, and set against HSE06's band edges", "program": "VASP 6.6.1, with our DFT code for the band edges and the permittivity, and pydefect 0.10.1 for the correction", "known_error": "Twenty-nine levels of Ti to Cu, nearly all in tetrahedral semiconductors, were 0.2 eV from measured ones on average, but both in gaps of over 3.5 eV were 0.8 too high; formation energies were 0.5 eV off for Schottky and Frenkel pairs, nearly all in halides, and a like calculation of neutral oxygen vacancies was 0.8 eV off."}, "notes": ["Charges from +3 to −1 were calculated, in a supercell of 48 atoms whose images lie 10.5 Å apart. There, at one mean-value k-point, away from Γ, VASP relaxed 23 defect structures with PBEsol, and then, with r²SCAN, the best at each charge that the defect held. A relaxation stops, often at its first step in the second functional, once it is predicted to gain under 4 meV more in the first or 8 meV in the second, and that gain is counted. One that runs out of steps may have up to 50 meV left. The size correction (after Kumagai and Oba) uses a static permittivity of 11.6 to 12.0 by axis, from our DFT code's perturbation theory with r²SCAN. That functional gives this crystal a direct gap of only 0.30 eV, so the permittivity is a rough one, from a coarse k-mesh that avoids the points of high symmetry.", "The remaining notes are on the crystal's structure and ground state.", "r²SCAN puts Cu's and Ag's filled d levels too high, so such a compound's gap is typically 0.6 to 1.1 eV too narrow, and can close."], "caution": "Some of these results are doubtful; see the notes after them.", "structure": {"cell": {"a": 8.054, "b": 8.074, "c": 6.76, "beta": 126.05}, "sites": [["Cu", "4b", 0, 0.2356, 0], ["Cd", "2a", 0.4869, 0, 0.4781], ["Ge", "2a", 0.9993, 0, 0.4831], ["Se", "2a", 0.6307, 0, 0.2102], ["Se", "4b", 0.1311, 0.2315, 0.757], ["S", "2a", 0.0929, 0, 0.2239]], "relaxed_in": "r²SCAN", "starting_structure": "a calculated one from the Open Quantum Materials Database"}, "values": {"host_band_gap_eV": 1.02, "stable_charges": [1, 0], "transition_levels": [{"charges": "+1/0", "above_valence_band_eV": 0.92, "below_conduction_band_eV": 0.1}], "formation_energy_with_fermi_level_at_valence_band_top_eV": {"+1": -0.02, "0": 0.9, "-1": 2.66}, "formation_energy_with_fermi_level_in_mid_gap_eV": 0.49, "growth_for_these_energies": {"favours_the_defect": "most", "chemical_potentials_from_elements_at_0_K_eV": {"Fe": -0.54, "Cu": -0.2}, "in_equilibrium_with": ["the phases into which the crystal would decompose, in its place", "elemental Ge", "solid GeSe₂ from the Materials Project", "solid Cu₅Ge₂S₇ (structure by analogy)", "solid Cu₅Ge₂Se₇ (structure by analogy)", "solid CuFeS₂ from the Materials Project"]}, "unpaired_electrons": {"+1": 4, "0": 3}}, "ground_state": {"method": "r²SCAN", "program": "our DFT code", "energy_above_hull_meV_per_atom": 9, "magnetic_order": "none"}, "notes_on_the_results": {"notes": ["Aligned by the mean electrostatic potential, HSE06's valence-band top lies 0.56 eV below r²SCAN's, and its conduction-band bottom 0.15 eV above r²SCAN's, whose gap is 0.31 eV with the supercell's settings. Unless it is said below, a deep level stays put while those edges move, so its depth changes by that edge's shift.", "At a charge of +1, with four unpaired electrons and 90% of the atoms' spin on one Fe, it has 1 S at 2.31 Å and 3 Se at 2.44 Å, where Cu had 1 S at 2.27 Å and 3 Se at 2.42 Å. At a charge of 0, with three unpaired electrons and 94% of the atoms' spin on one Fe, it has 1 S at 2.28 Å and 3 Se at 2.42 Å, where Cu had 1 S at 2.27 Å and 3 Se at 2.42 Å.", "These energies put the crystal 9 meV per atom above its competing phases of other formulas, which is within the functional's error, so it is taken as level with them, which narrows the chemical potentials' range or fixes them.", "At a charge of +3 at least one starting structure didn't settle, or rearranged the whole cell, and is left out. Where Fe has a partly filled d or f shell, its levels are less sure, since r²SCAN misplaces such a shell.", "With the Fermi level at the valence-band top, the formation energy is 1.61 eV at a charge of +3. By these runs that charge is never stable, and in a larger cell the defect may not keep it.", "With the Fermi level less than 0.02 eV above the valence-band top its energy is below zero, so it would form until it had pushed the Fermi level back.", "At a charge of −1, where it isn't stable, the last carriers may be the band's own, which only so small a cell holds near the defect. Only the nearest neighbours are listed, so longer bonds may be left out."]}, "run_times": {"this_property": ["Our DFT code, r²SCAN single point (8 atoms, 60 k-points): 16 s on 4 vCPUs (Intel Xeon Platinum 8175M).", "Our DFT code, HSE06 single point with band energies (8 atoms, 80 k-points, bands at 1 k-point): 80 s on 16 vCPUs (AMD EPYC).", "Our DFT code, r²SCAN single point with band energies (8 atoms, 5×5×5 k-mesh, bands at 4 k-points): 15 s on 4 vCPUs (AMD EPYC).", "Our DFT code, r²SCAN DFPT permittivity and Born charges with their ground state (8 atoms, 48 k-points): 2.5 min on 16 vCPUs (AMD EPYC).", "Our DFT code, r²SCAN DFPT Γ-point phonons with their ground state (8 atoms, 48 k-points): 15 min on 16 vCPUs (AMD EPYC).", "pydefect, finite-size charge corrections, 25 runs: 2 to 3 s each on 4 vCPUs, summing to 56 s.", "Its runs, timed or not, include those on the perfect crystal, and any on an element, but not those behind its hull of competing phases."]}}